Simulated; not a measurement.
{"formula": "MgCu2", "space_group": "Fd-3m", "property": "phonon spectrum", "method": {"name": "harmonic phonons by finite displacements in r²SCAN", "program": "The DFT code for the forces and phonopy 4.13 for the interpolation, with our own scripts for the force constants and sums", "known_error": "In our tests on crystals that r²SCAN makes metals without moments, the entropy at 298 K was typically 2% from the measured one and at worst 13% too low (13 crystals), the highest optical frequency at Γ, without any longitudinal shift, typically 4% and at worst 14% (14), and the zone's boundary wasn't tested."}, "notes": ["The force constants are from frozen waves at 6 distinct wavevectors, on a superlattice that is at least 13 Å across.", "The electrons are smeared by 0.15 eV, which weakens any anomaly that comes from the Fermi surface.", "The sums over the modes are given whether or not the crystal survives to each temperature, and leave out anharmonicity, thermal expansion and the electrons' part.", "The k-points can move a metal's low modes far: in our tests a denser mesh raised one by half in one metal, and made a large imaginary one real in another.", "An instability that the Fermi surface causes between the calculated wavevectors could be missed, as could a weak one to a uniform strain.", "The Debye temperature is that of a Debye spectrum with the same mean frequency, and can lie far from the usual one, which rests on the sound waves.", "The dispersion's lines are in the reciprocal axes of the conventional cell, and run from Γ up to the wave that doubles the primitive cell. A point with * is interpolated, which is least sure for the lowest branches, and can make a real mode imaginary."], "structure": {"origin_choice": 2, "cell": {"a": 6.958}, "sites": [["Mg", "8a", 0.125, 0.125, 0.125], ["Cu", "16d", 0.5, 0.5, 0.5]], "relaxed_in": "r²SCAN", "starting_structure": "a measured one from the Crystallography Open Database"}, "values": {"has_imaginary_modes": false, "highest_frequency_cm-1": 308, "optical_frequencies_at_gamma_cm-1": [112, 112, 112, 168, 168, 171, 171, 171, 223, 223, 223, 247, 247, 247, 308], "frequencies_at_zone_boundary_cm-1": {"L": [76, 76, 111, 118, 118, 152, 152, 155, 177, 177, 186, 200, 200, 218, 243, 259, 259, 285], "X": [87, 87, 133, 133, 134, 134, 156, 156, 162, 162, 188, 188, 217, 217, 260, 260, 264, 264]}, "dispersion_cm-1": {"(ζ, 0, 0)": {"ζ = 0": [0, 0, 0, 112, 112, 112, 168, 168, 171, 171, 171, 223, 223, 223, 247, 247, 247, 308], "ζ = 1/4*": [35, 35, 59, 112, 112, 112, 165, 168, 171, 171, 175, 217, 217, 225, 246, 252, 252, 304], "ζ = 1/2": [65, 65, 109, 113, 113, 115, 158, 168, 170, 170, 183, 205, 205, 232, 242, 259, 259, 293], "ζ = 3/4*": [83, 83, 122, 123, 123, 141, 147, 165, 166, 166, 193, 193, 198, 233, 244, 263, 263, 278], "ζ = 1": [87, 87, 133, 133, 134, 134, 156, 156, 162, 162, 188, 188, 217, 217, 260, 260, 264, 264]}, "(ζ, ζ, 0)": {"ζ = 0": [0, 0, 0, 112, 112, 112, 168, 168, 171, 171, 171, 223, 223, 223, 247, 247, 247, 308], "ζ = 1/4*": [38, 51, 85, 111, 111, 115, 163, 167, 170, 172, 178, 212, 219, 220, 249, 251, 254, 301], "ζ = 1/2": [75, 100, 111, 112, 114, 147, 152, 162, 167, 167, 193, 201, 207, 226, 242, 258, 260, 284], "ζ = 3/4*": [89, 110, 122, 126, 127, 144, 149, 159, 162, 164, 195, 196, 212, 228, 247, 263, 263, 266], "ζ = 1": [87, 87, 133, 133, 134, 134, 156, 156, 162, 162, 188, 188, 217, 217, 260, 260, 264, 264]}, "(ζ, ζ, ζ)": {"ζ = 0": [0, 0, 0, 112, 112, 112, 168, 168, 171, 171, 171, 223, 223, 223, 247, 247, 247, 308], "ζ = 1/8*": [25, 25, 57, 111, 112, 112, 167, 167, 171, 171, 174, 220, 220, 220, 249, 249, 249, 305], "ζ = 1/4*": [49, 49, 107, 111, 112, 112, 162, 162, 173, 173, 179, 213, 213, 217, 250, 254, 254, 298], "ζ = 3/8*": [68, 68, 111, 115, 115, 142, 156, 156, 175, 175, 183, 204, 204, 218, 246, 258, 258, 289], "ζ = 1/2": [76, 76, 111, 118, 118, 152, 152, 155, 177, 177, 186, 200, 200, 218, 243, 259, 259, 285]}}, "density_of_states": {"bin_width_cm-1": 20, "percent_of_modes": [0, 0, 1, 3, 5, 14, 6, 12, 14, 8, 8, 7, 9, 8, 3, 0]}, "mean_frequency_cm-1": 176, "mean_frequency_by_element_cm-1": {"Mg": 210, "Cu": 160}, "debye_temperature_of_the_mean_frequency_K": 338, "widest_gap_cm-1": 0, "zero_point_energy_meV_per_atom": 32.8, "vibrational_free_energy_meV_per_atom": {"50 K": 32, "100 K": 29, "200 K": 13, "298 K": -15, "600 K": -143, "1000 K": -372}, "vibrational_entropy_J_per_K_mol_atoms": {"50 K": 2.3, "100 K": 9.5, "200 K": 22.5, "298 K": 31.5, "600 K": 48.3, "1000 K": 60.9}, "isochoric_heat_capacity_J_per_K_mol_atoms": {"50 K": 5.8, "100 K": 15.1, "200 K": 21.6, "298 K": 23.4, "600 K": 24.5, "1000 K": 24.8}, "isochoric_specific_heat_at_298_K_J_per_g_K": 0.463, "mean_on_site_force_constant_N_per_m": {"Mg": 66, "Cu": 109}, "rms_displacement_along_one_axis_at_298_K_Å": {"Mg": 0.099, "Cu": 0.089}, "rms_displacement_along_one_axis_at_0_K_Å": {"Mg": 0.06, "Cu": 0.044}}, "measured": ["Measured: Debye temperature 332 K (C15).", "Measured: Debye temperature 336 K (C15, from elastic constants).", "Measured: heat capacity 72 J/(mol K), or 24 J/(K·mol of atoms) (298 K).", "Measured: heat capacity 72 J/(mol K) (298 K).", "Measured: heat capacity 73.41 J/(mol K) (290 to 373 K, mean over 17-100 C).", "Measured: standard entropy 97.9 J/(mol K), or 32.6 J/(K·mol of atoms) (cubic, 298 K).", "Measured: standard entropy 97.9 J/(mol K) (cubic, 298 K)."], "ground_state": {"method": "r²SCAN", "program": "dft", "energy_above_hull_meV_per_atom": 0, "magnetic_order": "none"}, "notes_on_the_results": {"notes": ["The zone's boundary is listed only where a wave doubles the cell. The softest mode there has 99% of its kinetic energy on Cu, and moves the atoms mostly across the wavevector. Cu moves furthest.", "The spectrum has no gap wider than 6 cm⁻¹."]}, "run_times": {"this_property": ["r²SCAN single point (6 atoms, 1,024 k-points): 9 s on 4 vCPUs (AMD EPYC).", "r²SCAN single point, 14 runs: from 15 s (6 atoms, 1,024 k-points) to 86 s (24 atoms, 256 k-points) on 16 vCPUs (AMD EPYC), summing to 12 min.", "phonopy, phonon spectrum and thermal properties from given force constants (6 atoms): 1 s on 4 vCPUs (Intel Xeon).", "phonopy, phonon density of states from given force constants (6 atoms): 2 s on 4 vCPUs (Intel Xeon).", "phonopy, phonon dispersion from given force constants (6 atoms): 1 s on 4 vCPUs (Intel Xeon).", "Together these used 3.2 vCPU-hours."]}}